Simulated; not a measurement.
{"formula": "Ba2Y2Mn4O11", "space_group": "Cmmm", "property": "magnetic ground state among collinear orders", "method": {"name": "r²SCAN+U (U = 1.7 eV on Mn)", "program": "dft", "known_error": "On oxides and halides with a U in our tests, it told rightly whether a magnet has a net moment or is an antiferromagnet in 158 of 184, missed measured ordered moments by 0.3 μB on average, and gave an order to 10 of 11 that really have none. Its competing phases and elements may have used any of our builds. Put on one zero, their energies agreed within 0.13 meV per atom in nine of ten, but about one magnetic run in fifty ended in another state."}, "notes": ["The moments are spins alone, and a site's is that within a sphere whose radius is about 0.4 of its atom's shortest bond.", "A label such as Mn1 counts that element's sites, in the structure's order.", "In our tests on oxides, the gap in r²SCAN with a U missed measured ones by 0.5 eV on average, and was about as often too wide as too narrow."], "caution": "Some of these results are doubtful; see the notes after them.", "structure": {"cell": {"a": 8.126, "b": 15.202, "c": 3.786}, "sites": [["Ba", "4e", 0.25, 0.25, 0], ["Y", "4g", 0.2735, 0, 0], ["Mn", "4j", 0, 0.1113, 0.5], ["Mn", "4j", 0, 0.3758, 0.5], ["O", "2c", 0.5, 0, 0.5], ["O", "4i", 0, 0.0906, 0], ["O", "4i", 0, 0.3865, 0], ["O", "4j", 0, 0.2516, 0.5], ["O", "8q", 0.2324, 0.0991, 0.5]], "relaxed_in": "r²SCAN+U (U = 1.7 eV on Mn)", "starting_structure": "a calculated one from the Materials Project"}, "values": {"magnetic_order": "antiferromagnetic", "kind_of_order_is_decided_in_this_method": true, "net_moment_μB_per_formula_unit": 0.0, "site_moments_μB": {"Mn1": [3.25, -3.25], "Mn2": [3.23, -3.23], "O4": [0.07, -0.07], "O5": [0.04, -0.04]}, "list_of_orders": [{"order": "spins opposed in all of the Mn1–Mn1 pairs at 3.48 Å, 1/3 of the Mn2–Mn2 pairs at 3.80 Å, none of the Mn1–Mn1 pairs at 3.80 Å and none of the Mn1–Mn2 pairs at 4.01 Å", "energy_meV_per_magnetic_atom": -11.3}, {"order": "the ground state's order (spins opposed in all of the Mn1–Mn1 pairs at 3.48 Å, all of the Mn2–Mn2 pairs at 3.80 Å, all of the Mn1–Mn1 pairs at 3.80 Å and none of the Mn1–Mn2 pairs at 4.01 Å)", "energy_meV_per_magnetic_atom": -6.1}, {"order": "spins opposed in all of the Mn1–Mn1 pairs at 3.48 Å, none of the Mn2–Mn2 pairs at 3.80 Å, none of the Mn1–Mn1 pairs at 3.80 Å and none of the Mn1–Mn2 pairs at 4.01 Å", "energy_meV_per_magnetic_atom": -1.4}, {"order": "parallel spins", "energy_meV_per_magnetic_atom": 0}, {"order": "spins opposed in all of the Mn1–Mn1 pairs at 3.48 Å, all of the Mn2–Mn2 pairs at 3.80 Å, all of the Mn1–Mn1 pairs at 3.80 Å and all of the Mn1–Mn2 pairs at 4.01 Å", "energy_meV_per_magnetic_atom": 52}]}, "ground_state": {"method": "r²SCAN+U", "program": "dft", "energy_above_hull_meV_per_atom": 20}, "notes_on_the_results": {"notes": ["By their coarse meshes of k-points, the list's energies can be several meV off.", "Spins are opposed in all of the Mn1–Mn1 pairs at 3.38 Å and in all of the Mn2–Mn2 pairs at 3.78 Å. The pairs that O bridges at over 140° are Mn–O–Mn at 3.78 Å (161 to 180°), all opposed; and Mn–O–Mn at 4.02 Å (180°) and 4.07 Å (164°), all parallel.", "This is the lowest state found from 26 collinear starts. The list's distances and energies, per Mn, are from rougher runs with fewer k-points, on the structure relaxed from parallel spins. With the two compared states relaxed and with the full k-points, this state lies 14.5 meV per Mn below parallel spins. The order that is lowest in the list ends 1.6 meV per Mn above this one. The list leaves out further states, from −1.0 up. In the list, the state at 0 is a metal.", "The electrons with a U may settle in several states, and this is the lowest that a search found in this cell."]}}